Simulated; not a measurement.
{"formula": "Cs2CeI2Br4", "space_group": "I4/mmm", "property": "phonon spectrum", "method": {"name": "harmonic phonons by finite displacements in r²SCAN+rVV10", "program": "Our DFT code for the forces and phonopy 4.13 for the interpolation, with our own scripts for the force constants and sums", "known_error": "In our tests of r²SCAN, 11 of 136 crystals with a measured structure had an imaginary mode, and in 7 crystals whose lowest mode was at 20i to 73i cm⁻¹, VASP's lay within 9 cm⁻¹ of it."}, "notes": ["The force constants are from frozen waves at 4 distinct wavevectors, on a superlattice that is at least 15 Å across.", "The LO–TO splitting is from Born charges and ε∞ found by perturbation theory in our DFT code with r²SCAN.", "The optical frequencies at Γ are without the shift of the longitudinal modes.", "The zone's boundary is listed only where a wave doubles the cell.", "The dispersion's lines are in the reciprocal axes of the conventional cell, and run from Γ up to the wave that doubles the primitive cell. A point with * is interpolated, which is least sure for the lowest branches, and can make a real mode imaginary. At ζ = 0 the longitudinal modes have their shift for that direction.", "A negative frequency is an imaginary one.", "Wavevectors q are in the reciprocal axes of the conventional cell.", "The values leave out spin–orbit coupling.", "The remaining notes are on the crystal's structure and ground state.", "r²SCAN leaves the 4f electron of trivalent Ce at the Fermi level, which can make an insulator a metal. A partly filled 4f shell has several states in r²SCAN, and a calculation can end in one that is up to 0.1 eV per atom above the lowest.", "With spin–orbit coupling a gap in r²SCAN+rVV10 is usually too narrow, so it needn't be nearer the real one than the gap without."], "caution": "The crystal's structure or ground state is in some doubt; see the notes after the results.", "structure": {"cell": {"a": 7.985, "c": 11.313}, "sites": [["Cs", "4d", 0, 0.5, 0.25], ["Ce", "2a", 0, 0, 0], ["I", "4e", 0, 0, 0.2661], ["Br", "8h", 0.2455, 0.2455, 0]], "relaxed_in": "r²SCAN+rVV10", "starting_structure": "a calculated one from the Alexandria database"}, "values": {"has_imaginary_modes": null, "highest_frequency_cm-1": 221, "optical_frequencies_at_gamma_cm-1": [-3, 11, 11, 34, 35, 44, 44, 48, 48, 55, 57, 57, 74, 78, 78, 78, 78, 79, 112, 149, 170, 172, 205, 205], "highest_longitudinal_frequency_at_gamma_cm-1": 221, "frequencies_at_zone_boundary_cm-1": {"q = (0, 0, 1)": [7, 30, 31, 31, 33, 33, 39, 39, 44, 47, 57, 58, 58, 62, 62, 64, 64, 70, 74, 74, 76, 122, 149, 172, 173, 204, 204], "q = (1/2, 0, 1/2)": [19, 20, 23, 28, 32, 34, 39, 42, 45, 46, 51, 51, 52, 55, 65, 69, 71, 71, 73, 73, 82, 118, 153, 168, 170, 200, 216], "q = (1/2, 1/2, 0)": [24, 28, 29, 32, 32, 37, 43, 44, 45, 47, 52, 53, 54, 56, 57, 63, 67, 72, 75, 77, 78, 115, 160, 170, 170, 205, 206]}, "dispersion_cm-1": {"(ζ, 0, 0)": {"ζ = 0": [-3, 0, 0, 0, 11, 11, 34, 35, 44, 48, 48, 48, 55, 57, 62, 73, 78, 78, 78, 79, 81, 112, 149, 170, 171, 205, 221], "ζ = 1/2*": [21, 24, 25, 26, 34, 34, 39, 40, 41, 46, 49, 52, 54, 57, 60, 71, 72, 72, 73, 76, 77, 116, 153, 170, 171, 200, 215], "ζ = 1": [7, 30, 31, 31, 33, 33, 39, 39, 44, 47, 57, 58, 58, 62, 62, 64, 64, 70, 74, 74, 76, 122, 149, 172, 173, 204, 204]}, "(ζ, ζ, 0)": {"ζ = 0": [-3, 0, 0, 0, 11, 11, 34, 35, 44, 48, 48, 48, 55, 57, 62, 73, 78, 78, 78, 79, 81, 112, 149, 170, 171, 205, 221], "ζ = 1/4*": [18, 19, 20, 22, 31, 31, 34, 35, 46, 47, 47, 49, 54, 57, 61, 71, 72, 76, 77, 78, 78, 114, 154, 170, 171, 205, 214], "ζ = 1/2": [24, 28, 29, 32, 32, 37, 43, 44, 45, 47, 52, 53, 54, 56, 57, 63, 67, 72, 75, 77, 78, 115, 160, 170, 170, 205, 206]}, "(0, 0, ζ)": {"ζ = 0": [-3, 0, 0, 0, 11, 11, 34, 44, 44, 45, 48, 48, 55, 57, 57, 73, 78, 78, 78, 78, 83, 112, 149, 171, 184, 205, 205], "ζ = 1/2*": [5, 19, 19, 26, 26, 30, 32, 42, 42, 45, 50, 50, 56, 59, 59, 73, 73, 75, 77, 77, 77, 120, 149, 168, 181, 204, 204], "ζ = 1": [7, 30, 31, 31, 33, 33, 39, 39, 44, 47, 57, 58, 58, 62, 62, 64, 64, 70, 74, 74, 76, 122, 149, 172, 173, 204, 204]}}, "density_of_states": {"bin_width_cm-1": 20, "percent_of_modes": [4, 23, 26, 24, 1, 3, 0, 4, 7, 0, 7, 0], "percent_imaginary": "<0.1"}, "mean_frequency_cm-1": null, "zero_point_energy_meV_per_atom": null, "vibrational_entropy_J_per_K_mol_atoms": null, "isochoric_heat_capacity_J_per_K_mol_atoms": null}, "ground_state": {"method": "r²SCAN+rVV10", "program": "our DFT code", "energy_above_hull_meV_per_atom": 16, "magnetic_order": "none"}, "notes_on_the_results": {"notes": ["It isn't settled whether any mode is imaginary. The lowest calculated mode is 3i cm⁻¹ at Γ. That mode's stiffness is within the calculation's noise of zero. It has 100% of its kinetic energy on Br, and moves the atoms mostly perpendicular to c. Br moves furthest.", "The sums over the modes don't count as values, since they need every mode to be real, which is in doubt. The sums over the zone give a mean frequency of 77 cm⁻¹, a zero-point energy of 14.2 meV per atom, and at 298 K an entropy of 55.8 and a heat capacity of 24.5 J/(K·mol of atoms). The lowest gap in the spectrum runs from 83 to 112 cm⁻¹.", "The remaining notes are on the crystal's structure and ground state.", "At its size, the gap in r²SCAN+rVV10 is typically 20 to 40% too narrow, by our tests, and can be under half the real one.", "Its Ce comes out tetravalent, with no moment, which is doubtful in a compound without N, O, F or Cl: in our tests Ce was trivalent in all 30 such compounds that had a gap and a measured structure, though most of their formulas ask for that. So the real crystal, if it exists, may have moments on Ce, and then a narrower gap or none, whatever the method's usual error."]}, "run_times": {"this_property": ["Our DFT code, r²SCAN+rVV10 single point (9 atoms, 4×4×4 k-mesh): 21 s on 4 vCPUs (Intel Xeon).", "Our DFT code, r²SCAN+rVV10 single point, 25 runs: from 6 s (9 atoms, 4×4×4 k-mesh) to 75 s (18 atoms, 32 k-points) on 16 vCPUs, summing to 8.1 min.", "Our DFT code, r²SCAN DFPT permittivity and Born charges with their ground state (9 atoms, 75 k-points, 144-point k-mesh for the field's response in a reduced basis, 504-point k-mesh for the sum of the electric susceptibility): 2.6 min on 16 vCPUs (AMD EPYC).", "phonopy, phonon spectrum and thermal properties from given force constants (9 atoms): 3 s on 4 vCPUs (AMD EPYC).", "phonopy, phonon density of states from given force constants (9 atoms): 2 s on 4 vCPUs (AMD EPYC).", "phonopy, phonon dispersion from given force constants (9 atoms): 2 s on 4 vCPUs (AMD EPYC).", "Together these used 2.9 vCPU-hours."]}}